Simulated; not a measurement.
{"material": "amorphous SiO₂/largely crystalline HfO₂ with an oxide layer of 75% W and 25% Nb", "family": "dipole layers between amorphous silica and largely crystalline hafnia", "design": {"dopant": "W", "codopant": "Nb", "share": 25}, "added_cations_1e14_per_cm2": {"Nb": 1.81, "W": 5.44}, "method": "Learned potentials made this structure. NEP89 quenched the two films, and PET-MAD relaxed them, and then, with every mass set to 25 u, melted the middle of the stack at 5000 K, held it at 3200 K for 4.5 ps, cooled it to 1400 K in 9 ps and then to 100 K, and relaxed it. r²SCAN at 500 eV (PAW, Γ point, dipole correction) then relaxed it for up to 12 steps, towards 0.12 eV/Å. Atoms tagged 0 stayed where the potentials put them, and those tagged 2 moved as one body. The undoped stacks' and crystalline oxides' values were calculated beforehand in the DFT code, with the same PAW files. A threshold shift is the vacuum step of a blank, which is the same stack with a layer of HfO₂, less this stack's.", "check_against_measurements": "This method missed its check: for six elements, differences between mean shifts were 0.32 V off, where 0.25 was allowed and predicting no change gives 0.44. That supports a large change's direction, and not its size. The other quantities are unchecked. No measured shift was compared for Nb. No measured shift was compared for W.", "limits": "There is no silicon channel, gate metal or fixed charge, and the layer was put at the interface by hand. The potentials have no explicit long-range electrostatics. PET-MAD's energies favour large dipoles more than r²SCAN's do, so it probably exaggerates differences between layers. The slab's free faces can set its gap. The melt's height is fixed by an assumed volume for each oxide, which the added thickness mostly repeats.", "note": "This is one small glass. Its step scatters from glass to glass by 0.6 to 1.2 V, depending on the layer, so only the mean of many is a prediction. A state's shares are as the DFT code divides it among the atoms, and another division would give other shares.", "zero_of_the_shifts": "The blank only adds HfO₂ to HfO₂, which should shift nothing, yet its vacuum step lies 0.26 ± 0.05 V from that of the stack with no layer, for an unknown cause. So the zero of these shifts is unsure by about that much, and those from the blank were mostly more negative than the measured ones. This layer's mean shift is negative from the blank and positive from the stack with no layer, so the calculation doesn't show which way it moves a threshold.", "threshold_shift_of_all_cells_V": {"mean": -0.154, "standard_error": 0.077, "cells": 127, "mean_from_the_stack_with_no_layer": 0.11}, "r2SCAN": {"vacuum_step_hafnia_less_silica_eV": -1.698, "slab_gap_eV": 2.849, "highest_filled_state_shares": {"O": 0.95, "Si": 0.0, "Hf": 0.05, "Nb": 0.0, "W": 0.0}, "lowest_empty_state_shares": {"O": 0.37, "Si": 0.0, "Hf": 0.04, "Nb": 0.15, "W": 0.44}, "threshold_shift_V": 0.644, "largest_force_left_eV_per_angstrom": 0.096, "dopants": {"Nb": {"effective_coordination_number": 4.5, "oxygen_bond_angstrom": 1.901, "share_of_its_oxygens_on_Si": 0.22, "share_of_its_oxygens_on_Hf": 0.56}, "W": {"effective_coordination_number": 4.42, "oxygen_bond_angstrom": 1.827, "share_of_its_oxygens_on_Si": 0.0, "share_of_its_oxygens_on_Hf": 0.74}}, "Si_O_Si_bridges": 45, "oxygens_on_one_Si": 6, "O_O_bonds": 0}, "structure_from_the_learned_potentials": {"cell_angstrom": [10.5, 10.5, 31.0], "elements": "O Si O O O Si Si Si Si O O Si O O Si O O Si O O O Si O O O O O Si Si Si O O O O O Si O Si O Si O O O Si Si O O O Si Si O O Si O Si O O O O O O Si O O Si O O O O O O Si Hf O O Hf O Hf O Hf O O Hf O Hf O O O O O Hf Hf Hf O O Hf O O O Hf O Hf O Hf O O O O Hf Hf Hf Hf O Hf O O O Hf O O O O O Hf O Hf O O O O Hf O O O O Hf O O O O O Hf O O O O O O O O O O Nb O O W W O O O O O O O W O O O W W O Nb W O O", "tags": "0001011010000111101011011110001101000101110000011001111010000110010101112222112111222211111122212211222211112211122221122121221111122111212222111111111111111111111111111111111", "positions_angstrom": [[9.705, 2.914, 5.53], [5.353, 4.503, 6.941], [2.316, 9.972, 6.055], [6.23, 3.356, 10.739], [0.91, 6.389, 7.871], [9.317, 5.975, 12.03], [5.802, 8.92, 11.253], [0.956, 6.766, 6.272], [1.119, 7.249, 13.676], [6.154, 0.969, 8.137], [7.594, 1.298, 5.968], [10.492, 2.656, 8.681], [0.578, 3.699, 7.585], [7.111, 8.373, 10.457], [4.929, 2.514, 11.294], [1.932, 7.418, 10.256], [1.016, 10.271, 11.019], [9.18, 1.547, 6.307], [5.415, 10.134, 10.303], [6.654, 5.392, 6.562], [1.244, 3.746, 11.96], [2.918, 7.466, 11.565], [1.204, 1.643, 9.059], [5.259, 6.586, 14.127], [7.986, 8.642, 14.737], [5.354, 1.705, 12.627], [9.221, 4.35, 12.212], [7.882, 5.614, 7.567], [3.874, 9.891, 6.592], [2.011, 6.292, 9.057], [0.257, 6.41, 12.576], [6.452, 5.994, 10.354], [5.508, 2.968, 6.424], [3.036, 5.894, 11.985], [10.183, 0.298, 5.957], [0.75, 9.684, 6.52], [4.953, 0.424, 5.889], [7.664, 7.01, 9.869], [9.308, 1.839, 7.906], [2.53, 4.503, 11.335], [9.503, 0.26, 9.961], [3.762, 3.548, 11.651], [0.666, 5.363, 5.448], [6.073, 1.426, 6.571], [3.725, 6.947, 6.754], [9.153, 5.271, 6.723], [5.13, 4.514, 8.562], [2.154, 4.839, 9.765], [10.247, 3.251, 11.606], [10.303, 4.247, 6.264], [4.221, 5.457, 6.297], [9.964, 3.343, 10.017], [0.595, 0.148, 9.45], [9.113, 9.759, 12.503], [6.323, 4.532, 9.668], [3.804, 10.355, 8.156], [9.978, 1.747, 12.159], [2.442, 7.147, 5.818], [4.506, 8.368, 6.517], [0.769, 9.697, 8.154], [0.193, 8.203, 6.055], [7.803, 9.648, 13.499], [4.424, 8.059, 11.395], [7.91, 7.113, 8.218], [4.909, 0.551, 9.106], [2.14, 8.19, 12.802], [7.689, 4.542, 8.788], [4.329, 1.792, 9.956], [3.37, 6.848, 8.35], [2.171, 0.598, 15.479], [9.083, 6.525, 10.515], [9.976, 0.229, 11.543], [0.788, 6.725, 25.113], [0.779, 2.723, 23.545], [0.788, 5.248, 23.729], [4.286, 1.471, 25.125], [4.913, 2.235, 18.152], [9.144, 7.475, 15.9], [2.537, 5.574, 25.545], [0.776, 2.78, 21.51], [2.146, 3.888, 17.303], [6.579, 1.506, 20.246], [6.035, 4.134, 24.019], [6.038, 0.322, 25.552], [0.784, 1.468, 25.125], [7.784, 0.001, 23.731], [3.993, 0.519, 20.264], [0.486, 9.237, 19.895], [0.448, 7.004, 16.964], [9.556, 4.02, 21.782], [2.296, 10.279, 19.404], [4.141, 5.066, 21.332], [7.786, 6.724, 25.116], [4.282, 7.972, 23.538], [0.786, 0.003, 23.724], [9.623, 5.358, 19.905], [2.534, 2.764, 25.499], [7.781, 2.724, 23.539], [6.221, 4.706, 18.0], [3.789, 6.594, 15.404], [6.038, 8.014, 25.493], [7.785, 1.472, 25.123], [4.287, 10.499, 23.736], [2.536, 4.132, 24.023], [1.148, 1.012, 20.702], [2.868, 8.277, 19.652], [3.139, 6.691, 17.411], [2.073, 6.287, 14.58], [6.035, 9.386, 24.021], [9.535, 9.388, 24.009], [8.031, 4.178, 17.297], [6.876, 5.586, 14.061], [5.997, 7.614, 17.172], [4.286, 6.719, 25.12], [2.529, 8.017, 25.49], [9.528, 2.768, 25.501], [7.781, 7.974, 23.53], [1.108, 7.751, 21.388], [2.757, 6.59, 21.658], [9.537, 5.579, 25.543], [4.285, 5.248, 23.73], [8.206, 3.799, 19.529], [9.536, 8.019, 25.48], [4.315, 8.285, 21.293], [4.282, 2.72, 23.54], [2.534, 9.385, 24.015], [3.82, 4.655, 19.416], [9.254, 1.504, 21.422], [7.406, 7.302, 19.607], [9.11, 5.69, 18.056], [7.904, 8.184, 21.423], [9.537, 0.324, 25.541], [6.036, 5.572, 25.544], [9.561, 9.29, 21.947], [2.474, 9.224, 21.907], [7.661, 2.963, 21.279], [2.531, 0.322, 25.544], [5.313, 6.616, 21.121], [7.785, 5.251, 23.728], [0.788, 7.973, 23.527], [6.033, 2.765, 25.494], [9.534, 4.136, 24.024], [6.01, 4.003, 21.817], [8.567, 8.595, 17.456], [4.366, 4.738, 16.047], [7.041, 2.845, 15.966], [2.427, 3.849, 21.856], [8.156, 9.697, 19.962], [0.53, 3.704, 19.584], [3.872, 10.461, 17.805], [6.602, 10.45, 17.852], [7.621, 0.704, 14.061], [6.363, 2.034, 14.366], [8.065, 5.662, 15.703], [0.066, 7.988, 14.622], [1.712, 7.483, 18.105], [9.708, 0.135, 20.244], [9.723, 1.072, 18.784], [3.752, 8.704, 15.422], [1.708, 9.213, 17.604], [8.085, 6.544, 12.893], [4.928, 0.98, 15.287], [0.902, 6.525, 19.571], [1.717, 1.392, 18.151], [3.641, 10.398, 15.98], [6.112, 9.092, 21.955], [6.42, 9.321, 12.699], [6.576, 3.737, 13.571], [5.444, 0.682, 19.113], [0.854, 2.914, 17.935], [9.884, 3.133, 16.927], [4.531, 4.082, 17.79], [6.932, 8.512, 18.306], [5.486, 9.198, 19.523], [9.519, 6.808, 21.287]]}, "structure_after_r2SCAN": {"cell_angstrom": [10.5, 10.5, 31.0], "elements": "O Si O O O Si Si Si Si O O Si O O Si O O Si O O O Si O O O O O Si Si Si O O O O O Si O Si O Si O O O Si Si O O O Si Si O O Si O Si O O O O O O Si O O Si O O O O O O Si Hf O O Hf O Hf O Hf O O Hf O Hf O O O O O Hf Hf Hf O O Hf O O O Hf O Hf O Hf O O O O Hf Hf Hf Hf O Hf O O O Hf O O O O O Hf O Hf O O O O Hf O O O O Hf O O O O O Hf O O O O O O O O O O Nb O O W W O O O O O O O W O O O W W O Nb W O O", "tags": "0001011010000111101011011110001101000101110000011001111010000110010101112222112111222211111122212211222211112211122221122121221111122111212222111111111111111111111111111111111", "positions_angstrom": [[9.705, 2.914, 5.53], [5.353, 4.503, 6.941], [2.316, 9.972, 6.055], [6.232, 3.318, 10.697], [0.91, 6.389, 7.871], [9.271, 6.029, 12.07], [5.733, 8.934, 11.259], [0.956, 6.766, 6.272], [0.992, 7.423, 13.73], [6.154, 0.969, 8.137], [7.594, 1.298, 5.968], [10.492, 2.656, 8.681], [0.578, 3.699, 7.585], [7.042, 8.349, 10.493], [4.887, 2.555, 11.241], [1.888, 7.43, 10.241], [0.958, 10.298, 11.033], [9.18, 1.547, 6.307], [5.399, 10.148, 10.301], [6.654, 5.392, 6.562], [1.228, 3.788, 11.986], [2.819, 7.521, 11.584], [1.204, 1.643, 9.059], [5.127, 6.877, 14.102], [7.813, 8.807, 14.711], [5.27, 1.753, 12.594], [9.194, 4.402, 12.198], [7.882, 5.614, 7.567], [3.874, 9.891, 6.592], [2.011, 6.292, 9.057], [0.183, 6.456, 12.69], [6.451, 5.971, 10.366], [5.508, 2.968, 6.424], [2.939, 5.958, 12.05], [10.183, 0.298, 5.957], [0.75, 9.684, 6.52], [4.953, 0.424, 5.889], [7.645, 7.018, 9.874], [9.308, 1.839, 7.906], [2.502, 4.563, 11.362], [9.47, 0.302, 9.942], [3.777, 3.646, 11.606], [0.666, 5.363, 5.448], [6.073, 1.426, 6.571], [3.725, 6.947, 6.754], [9.153, 5.271, 6.723], [5.13, 4.514, 8.562], [2.145, 4.859, 9.786], [10.232, 3.309, 11.6], [10.303, 4.247, 6.264], [4.221, 5.457, 6.297], [9.981, 3.38, 10.007], [0.571, 0.152, 9.448], [8.997, 9.901, 12.506], [6.327, 4.52, 9.657], [3.804, 10.355, 8.156], [9.957, 1.808, 12.144], [2.442, 7.147, 5.818], [4.506, 8.368, 6.517], [0.769, 9.697, 8.154], [0.193, 8.203, 6.055], [7.675, 9.831, 13.484], [4.338, 8.101, 11.413], [7.91, 7.113, 8.218], [4.909, 0.551, 9.106], [1.992, 8.298, 12.756], [7.689, 4.542, 8.788], [4.288, 1.795, 9.934], [3.37, 6.848, 8.35], [1.829, 0.913, 15.245], [9.065, 6.574, 10.549], [9.922, 0.294, 11.529], [0.254, 7.121, 25.024], [0.245, 3.118, 23.456], [0.253, 5.644, 23.64], [3.751, 1.867, 25.036], [4.424, 2.565, 18.045], [8.893, 7.642, 15.918], [2.003, 5.97, 25.456], [0.259, 3.124, 21.422], [1.85, 4.148, 17.204], [6.043, 1.861, 20.161], [5.501, 4.53, 23.93], [5.503, 0.718, 25.462], [0.25, 1.863, 25.036], [7.249, 0.397, 23.642], [3.418, 0.903, 20.098], [-0.048, 9.607, 19.802], [0.184, 7.005, 16.906], [9.066, 4.392, 21.699], [1.736, 10.613, 19.219], [3.631, 5.424, 21.268], [7.252, 7.119, 25.026], [3.748, 8.367, 23.448], [0.251, 0.399, 23.634], [9.175, 5.72, 19.834], [2.0, 3.16, 25.41], [7.247, 3.12, 23.45], [5.807, 4.982, 18.006], [3.756, 7.039, 15.471], [5.504, 8.41, 25.404], [7.251, 1.868, 25.034], [3.752, 10.895, 23.647], [2.001, 4.528, 23.934], [0.615, 1.387, 20.525], [2.356, 8.649, 19.589], [2.887, 6.973, 17.451], [2.03, 6.641, 14.7], [5.501, 9.782, 23.932], [9.0, 9.784, 23.92], [7.602, 4.489, 17.261], [6.661, 5.754, 13.971], [5.444, 7.981, 17.017], [3.752, 7.114, 25.031], [1.995, 8.412, 25.401], [8.994, 3.164, 25.412], [7.247, 8.37, 23.441], [0.606, 8.138, 21.314], [2.236, 6.974, 21.596], [9.002, 5.975, 25.454], [3.751, 5.643, 23.641], [7.793, 4.13, 19.458], [9.002, 8.415, 25.391], [3.795, 8.657, 21.216], [3.748, 3.116, 23.451], [2.0, 9.781, 23.926], [3.356, 4.988, 19.372], [8.738, 1.874, 21.327], [6.782, 7.675, 19.499], [8.634, 6.096, 18.004], [7.343, 8.545, 21.32], [9.003, 0.72, 25.452], [5.502, 5.968, 25.454], [8.988, 9.676, 21.854], [1.942, 9.61, 21.824], [7.15, 3.322, 21.188], [1.997, 0.718, 25.455], [4.793, 6.993, 21.082], [7.251, 5.647, 23.639], [0.254, 8.369, 23.437], [5.498, 3.161, 25.405], [9.0, 4.532, 23.935], [5.508, 4.383, 21.727], [8.076, 8.824, 17.373], [4.119, 5.09, 15.996], [6.779, 3.146, 15.912], [1.888, 4.227, 21.774], [7.618, 10.013, 19.838], [0.106, 4.031, 19.473], [3.324, 10.807, 17.653], [6.075, 10.774, 17.731], [7.453, 0.869, 14.082], [6.183, 2.227, 14.302], [7.728, 5.908, 15.666], [-0.138, 8.123, 14.634], [1.363, 7.677, 18.044], [9.158, 0.483, 20.148], [9.087, 1.37, 18.67], [3.506, 9.127, 15.281], [1.188, 9.371, 17.495], [8.019, 6.606, 12.906], [4.621, 1.422, 15.226], [0.457, 6.85, 19.535], [1.063, 1.63, 17.908], [3.308, 10.81, 15.82], [5.581, 9.494, 21.863], [6.32, 9.437, 12.681], [6.373, 3.9, 13.46], [4.918, 1.019, 19.023], [0.465, 3.285, 17.817], [9.521, 3.569, 16.827], [4.09, 4.44, 17.731], [6.429, 8.864, 18.16], [4.948, 9.571, 19.42], [8.969, 7.188, 21.163]]}, "run_times": ["melt and quench of 2 cells with the learned potential PET-MAD, 64 runs (175 atoms): 2,221 to 6,387 s each on 4 vCPUs (AMD EPYC, Intel Xeon).", "r²SCAN relaxation, 128 runs (175 atoms): 112 to 1,471 s each on 16 vCPUs (AMD EPYC, Intel Xeon).", "HSE06 single point, 4 runs (175 atoms): 628 to 1,194 s each on 16 vCPUs (AMD EPYC, Intel Xeon)."]}